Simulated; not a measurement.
{"formula": "AsP3", "space_group": "Pm", "property": "band gap under pressure", "method": {"name": "r²SCAN+rVV10, from cells of slightly less and more volume with the shape and atoms relaxed, at 0 K", "program": "dft", "known_error": "In our tests of r²SCAN on nine mostly stiff crystals without moments, the gap's dE/d ln V was on average 1.0 eV from the measured one and its dE/dP 7 meV per GPa, though a soft crystal's error per GPa can be many times that."}, "notes": ["Its molecules, chains or layers are only weakly bound to one another, so the modulus, and any slope per GPa, is rough."], "caution": "The crystal's structure or ground state is in some doubt; see the notes after the results.", "values": {"gap_slope_with_pressure_meV_per_GPa": -141, "gap_slope_with_log_volume_eV": 3.53, "least_direct_gap_slope_with_log_volume_eV": 3.46, "hydrostatic_bulk_modulus_GPa": 25.0}, "structure": {"cell": {"a": 4.569, "b": 3.377, "c": 5.617, "beta": 102.8}, "sites": [["As", "1a", 0, 0, 0], ["P", "1a", 0.286, 0, 0.4107], ["P", "1b", 0.6062, 0.5, 0.4066], ["P", "1b", 0.6556, 0.5, 0.0192]], "relaxed_in": "r²SCAN+rVV10", "starting_structure": "a calculated one from the Alexandria database"}, "ground_state": {"method": "r²SCAN+rVV10", "program": "dft", "energy_above_hull_meV_per_atom": 38, "band_gap_eV": 0.17, "magnetic_order": "none"}, "notes_on_the_results": {"notes": ["With 1% less and more volume (steps of 0.01 in ln V), and the shape and atoms relaxed, the pressure changes by +0.26 and −0.24 GPa, which is a bulk modulus of 25.0 GPa. Each 1% of volume changes a by 0.43%, b by 0.03% and c by 0.53%, and the angles too.", "The r²SCAN+rVV10 gap changes by −35 meV when squeezed and by +36 meV when stretched, so dE/d ln V is 3.53 eV and dE/dP is −141.2 meV per GPa.", "The least direct gap changes by −35 meV when squeezed and by +34 meV when stretched, so its dE/d ln V is 3.46 eV and its dE/dP is −138.3 meV per GPa.", "The remaining notes are on the crystal's structure and ground state.", "In r²SCAN+rVV10, a gap as narrow as this crystal's is often half the real one, or less."]}, "run_times": {"this_property": ["r²SCAN+rVV10 relaxation in a fixed cell, 9 runs (4 atoms, 420 k-points): from 5 s (1 step) to 14 s (5 steps) on 16 vCPUs, summing to 71 s.", "r²SCAN+rVV10 single point with band energies, 3 runs (4 atoms, 240 k-points, bands at 401 k-points): 4 to 7 s each on 16 vCPUs (AMD EPYC), summing to 16 s.", "Together these used 23 vCPU-minutes."]}}